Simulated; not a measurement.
{"material": "amorphous Sb₄₁Ge₂₆Te₃₃", "family": "selector and phase-change alloys", "design": {"base": "Sb", "second": "Ge", "second_percent": 26, "third": "Te", "third_percent": 33, "fourth": null, "fourth_percent": 0}, "nominal_atomic_percent": {"Ge": 26.0, "Sb": 41.0, "Te": 33.0}, "method": "One cell of this glass, which learned potentials quenched from the melt and DFT then relaxed. One cell's values scatter about the glass's. The melts were cooled under a load, which was chosen to bring six trial glasses near their measured densities. So fast a quench leaves more disorder than a real glass has, and the composition may really crystallise or unmix. VASP then calculated the cells in r²SCAN+rVV10 at one k-point, without spin. A cell counts as relaxed if no force is over 0.15 eV/Å. A learned potential proposes how the ions follow a strain or a field, and directions in which it slides are pinned. That can leave one cell's modulus a fifth too high. The moduli are Voigt's averages, an upper bound. Neighbours are counted within 0.4 Å of the sum of their covalent radii but not across four-membered rings, and their means are over the atoms. The mean bond length averages each kind of bond's median. The formation energy is from the elements' crystals and molecules, whose runs had their own cutoff and k-meshes, with no correction. The electrons' responses are plain r²SCAN's. The spectrum is of independent electrons on a finer mesh, with the empty bands raised by HSE06's shift. Tauc's line is fitted where α is 100,000 to 400,000 per cm. The index is at 1550 nm, from that spectrum alone. The index leaves out the defects' absorption, below the Tauc gap or under 0.25 eV in r²SCAN. A nearly gapless cell's index can be a fifth from the others'.", "check_against_measurements": {"summary": "Against measurements on chalcogenide films and glasses, this method's mean error, and its root-mean-square error in a change, were: density 3% low and 4% (32 cases, and 1 with no value); Young's modulus 14% low and 20% (32 cases); index 7% high and 11% (18 cases); dielectric constant κ 4% high and 24% (8 cases, and 2 with no value); Tauc gap 22% low and 29% (27 cases). Over amorphous materials of all sorts, they were 1% high and 2% for 50 bond lengths, and 1% high and 13% for 53 coordination numbers. Between like materials the Tauc gap did no better than predicting no change. There were too few cases to judge dielectric constant κ. No formation energy or thermal conductivity was compared.", "properties": {"density": {"bar": "met", "least_change_taken_as_resolved": "10%"}, "Young's modulus": {"bar": "missed, with an error in a change of 20%, against a bar of 13% and 44% for predicting no change", "least_change_taken_as_resolved": "22%"}, "refractive index": {"bar": "missed, with an error in a change of 11%, against a bar of 3.5% and 22% for predicting no change", "least_change_taken_as_resolved": "13%"}, "mean bond length": {"bar": "missed, with an error in a change of 2.7% among films, against a bar of 2% and 22% for predicting no change", "least_change_taken_as_resolved": "4%"}, "mean coordination number": {"bar": "missed, with an error in a change of 13% (15% among films), against a bar of 10% and 69% for predicting no change", "least_change_taken_as_resolved": "17%"}}, "failed": {"Tauc gap, between like materials": "an error in a change of 29%, against a bar of 9% and 24% for predicting no change"}}, "atoms_in_the_cell": {"Ge": 25, "Sb": 40, "Te": 32}, "density_g_per_cm3": 5.978, "youngs_modulus_gpa": 35.21, "mean_coordination": 3.175, "mean_bond_length_angstrom": 2.812, "formation_energy_ev_per_atom": 0.084, "bulk_modulus_gpa": 27.17, "shear_modulus_gpa": 13.711, "failures": [], "structure_from_the_learned_potential": {"cubic_cell_side_angstrom": 14.326, "positions_angstrom": {"Ge": [[10.959, 2.794, 2.974], [7.534, 9.537, 10.051], [8.451, 5.791, 12.562], [8.818, 2.065, 7.539], [1.744, 12.176, 10.772], [0.688, 0.422, 14.154], [8.146, 5.872, 8.543], [6.737, 6.847, 4.193], [0.057, 11.731, 2.347], [8.499, 10.53, 6.673], [3.731, 5.5, 0.843], [11.895, 0.763, 8.827], [6.031, 10.484, 14.225], [3.951, 8.56, 10.015], [0.168, 12.356, 14.309], [6.491, 6.289, 6.664], [3.794, 7.993, 0.273], [1.774, 4.085, 0.226], [0.262, 3.71, 2.096], [4.469, 0.262, 12.853], [2.041, 10.384, 2.965], [14.243, 1.028, 11.922], [9.783, 7.566, 1.43], [8.699, 12.917, 1.156], [10.708, 0.84, 6.375]], "Sb": [[6.344, 13.181, 9.712], [6.404, 0.886, 7.671], [12.925, 2.12, 5.45], [4.54, 11.586, 7.758], [10.956, 12.455, 6.198], [9.591, 4.953, 4.272], [4.109, 4.641, 3.413], [1.631, 3.399, 4.299], [2.398, 0.731, 3.608], [12.323, 10.228, 3.092], [12.056, 2.461, 12.351], [3.931, 6.249, 7.509], [7.141, 0.288, 12.323], [9.271, 7.865, 4.08], [0.302, 0.677, 7.501], [3.459, 11.909, 5.121], [10.753, 8.991, 10.144], [13.393, 9.219, 8.713], [0.055, 5.814, 6.715], [1.355, 9.545, 5.472], [13.205, 1.491, 1.503], [6.283, 2.521, 3.631], [2.837, 7.026, 4.916], [4.442, 4.901, 11.211], [11.272, 9.601, 0.53], [2.971, 0.2, 6.376], [7.508, 3.83, 5.937], [11.214, 5.465, 0.42], [1.867, 2.709, 11.142], [13.396, 7.839, 13.922], [2.147, 10.355, 8.863], [5.669, 13.073, 3.578], [7.425, 4.803, 2.277], [2.985, 1.674, 0.353], [2.075, 10.928, 13.131], [9.156, 3.388, 9.852], [13.571, 13.256, 10.48], [1.121, 3.337, 8.424], [13.987, 14.033, 3.69], [12.241, 12.081, 12.877]], "Te": [[0.172, 6.704, 9.357], [6.736, 6.783, 10.657], [13.084, 8.287, 5.856], [3.378, 14.234, 10.406], [6.979, 0.722, 1.009], [12.391, 3.318, 9.576], [10.835, 12.631, 3.384], [13.745, 12.14, 6.51], [6.353, 2.633, 10.258], [10.114, 0.664, 10.888], [7.34, 13.026, 5.875], [5.536, 4.207, 13.722], [3.758, 3.442, 7.271], [9.777, 7.855, 7.754], [7.637, 7.726, 14.3], [2.81, 7.271, 12.132], [9.481, 3.192, 0.716], [7.143, 10.88, 2.588], [9.202, 1.086, 3.973], [4.111, 12.548, 0.214], [4.873, 8.671, 3.774], [5.315, 10.494, 11.318], [1.349, 8.164, 1.483], [0.179, 4.623, 12.548], [13.954, 9.588, 11.765], [11.029, 14.265, 0.012], [11.795, 4.591, 6.555], [8.85, 11.875, 9.059], [8.118, 11.849, 13.05], [6.176, 9.271, 7.599], [12.927, 5.638, 2.69], [10.953, 6.618, 11.603]]}}, "structure_relaxed_by_dft": {"cubic_cell_side_angstrom": 14.409, "positions_angstrom": {"Ge": [[11.025, 2.655, 2.948], [7.581, 9.682, 10.232], [7.999, 5.689, 13.055], [8.981, 2.071, 7.425], [1.753, 12.384, 10.714], [0.645, 0.476, 14.128], [8.115, 5.843, 8.698], [6.748, 6.93, 4.216], [0.03, 11.91, 2.207], [8.575, 10.448, 6.842], [3.752, 5.654, 0.911], [12.019, 0.834, 8.864], [6.016, 10.542, 14.326], [3.996, 8.763, 10.112], [0.162, 12.476, 14.251], [6.565, 6.315, 6.696], [3.772, 8.184, 0.341], [1.827, 4.165, 0.285], [0.348, 3.771, 2.171], [4.512, 0.301, 12.92], [1.932, 10.428, 2.943], [14.27, 1.098, 11.906], [9.793, 7.707, 1.546], [8.987, 13.048, 1.328], [10.833, 0.607, 6.298]], "Sb": [[6.505, 13.308, 9.772], [6.589, 0.795, 7.585], [13.02, 2.05, 5.44], [4.611, 11.733, 7.816], [11.417, 12.184, 6.454], [9.741, 5.034, 4.166], [4.154, 4.74, 3.504], [1.702, 3.46, 4.414], [2.479, 0.798, 3.633], [12.631, 10.051, 2.737], [12.096, 2.55, 12.431], [3.991, 6.29, 7.532], [7.238, 0.282, 12.466], [9.278, 7.944, 4.227], [0.392, 0.872, 7.551], [3.469, 11.83, 5.177], [10.796, 9.075, 10.266], [13.386, 9.361, 8.802], [14.204, 5.967, 6.568], [1.228, 9.593, 5.451], [13.331, 1.616, 1.455], [6.296, 2.576, 3.711], [2.811, 7.025, 4.942], [4.474, 5.066, 11.208], [11.031, 9.83, 0.364], [3.038, 0.172, 6.439], [7.69, 3.898, 5.879], [11.232, 5.542, 0.683], [1.914, 2.711, 11.179], [12.837, 7.781, 13.654], [2.199, 10.495, 8.862], [5.641, 13.16, 3.65], [7.512, 4.73, 2.257], [2.953, 1.668, 0.374], [2.076, 11.035, 13.061], [9.173, 3.298, 9.845], [13.604, 13.369, 10.444], [1.275, 3.482, 8.48], [14.144, 14.223, 3.56], [12.344, 12.056, 12.817]], "Te": [[0.141, 6.842, 9.223], [6.746, 6.867, 10.849], [12.942, 8.406, 5.819], [3.444, 0.016, 10.385], [7.206, 0.861, 1.02], [12.489, 3.421, 9.701], [10.559, 11.612, 3.814], [14.183, 12.218, 6.205], [6.425, 2.661, 10.448], [10.248, 0.677, 10.962], [7.427, 13.018, 5.883], [5.523, 4.303, 13.797], [3.941, 3.483, 7.386], [9.821, 7.807, 7.942], [7.506, 7.812, 0.224], [2.884, 7.372, 12.212], [9.433, 3.004, 0.717], [6.934, 10.905, 2.599], [9.515, 0.728, 3.89], [4.084, 12.634, 0.178], [4.814, 8.835, 3.946], [5.361, 10.703, 11.424], [1.223, 8.383, 1.273], [0.232, 4.665, 12.65], [14.112, 9.59, 11.725], [11.176, 14.138, 0.054], [11.784, 4.428, 6.637], [8.987, 11.914, 9.154], [8.17, 11.953, 13.307], [6.212, 9.33, 7.738], [13.096, 5.718, 2.793], [10.982, 6.691, 11.718]]}}, "run_times": ["melt and quench on a learned NEP in LAMMPS, and an anneal on PET-MAD-S 1.6, 6 runs (97 to 103 atoms): 919 to 1,229 s each on 4 vCPUs (AMD EPYC).", "r²SCAN+rVV10 relaxation in VASP, 6 runs (97 to 103 atoms): 612 to 921 s each on 16 vCPUs (AMD EPYC, Intel Xeon).", "a step, with no result, 4 runs: 84 to 183 s each on 16 vCPUs (AMD EPYC, Intel Xeon).", "r²SCAN+rVV10 elastic constants in VASP, 6 runs (97 to 103 atoms): 682 to 989 s each on 16 vCPUs (AMD EPYC, Intel Xeon).", "HSE06 levels in VASP, 4 runs (97 to 103 atoms): 196 to 280 s each on 16 vCPUs (AMD EPYC, Intel Xeon).", "r²SCAN optical spectrum in VASP, 4 runs (97 to 103 atoms): 436 to 546 s each on 16 vCPUs (AMD EPYC, Intel Xeon)."]}